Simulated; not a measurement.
{"formula": "MnIrO4", "space_group": "I4_1md", "property": "relaxed structure and formation energy", "method": {"name": "r²SCAN+U (U = 1.7 eV on Mn)", "program": "Our DFT code, and our DFT code for spin–orbit coupling, in r²SCAN's locally collinear form", "known_error": "On oxides and halides with a U in our tests, it missed measured formation enthalpies by 0.03 eV per atom and volumes by 1% on average. Its competing phases and elements may have used one too. Put on one zero, their energies agreed within 0.13 meV per atom in nine of ten, but about one magnetic run in fifty ended in another state."}, "notes": ["A learned potential took the relaxation's first steps, and DFT finished it. No distortion of lower symmetry was looked for, except any that an order of spins or orbitals brings, so the crystal may be unstable against one.", "The values with spin–orbit coupling rest on a further run, with no atom moved and the spins started along c. All the others leave it out. In our tests on six compounds, our DFT code and VASP differed by 0.01 eV per atom on average in the coupling's effect on the formation energy.", "The hull is built from a list of measured and predicted phases of these elements, in the same method. Most of those were relaxed by a learned potential and then loosely by DFT, which in a few left the potential's cell as it was.", "The energies of the metals with a U, and of O₂, F₂ and Cl₂, each have a shift that is fitted to measured formation enthalpies.", "The states at the Fermi level are averaged over about 0.1 eV.", "A label such as O1 counts that element's sites, in the structure's order.", "The formation energy is relative to Mn's fitted energy, fcc Ir and O₂'s fitted energy.", "The magnetic orders were compared without spin–orbit coupling, which is strong on Ir, and can change which is lowest.", "r²SCAN+U can choose the wrong magnetic order, or give one to a crystal that really has none."], "caution": "Some of these results are doubtful; see the notes after them.", "structure": {"cell": {"a": 6.347, "c": 6.043}, "sites": [["Mn", "4a", 0, 0, 0], ["Ir", "4a", 0, 0, 0.4971], ["O", "8b", 0, 0.1949, 0.7531], ["O", "8b", 0, 0.1943, 0.2397]], "relaxed_in": "r²SCAN+U (U = 1.7 eV on Mn)", "before_relaxation": {"source": "a calculated one from the Alexandria database", "space_group": "I4_1md", "cell": {"a": 6.399, "c": 6.364}, "sites": [["Mn", "4a", 0, 0, 0], ["Ir", "4a", 0, 0, 0.4855], ["O", "8b", 0, 0.1966, 0.7311], ["O", "8b", 0, 0.1976, 0.2462]]}}, "values": {"formation_energy_eV_per_atom": -1.425, "energy_above_hull_meV_per_atom": 16, "band_gap_eV": 0.0, "states_at_fermi_level_per_eV_per_atom": 0.31, "unenhanced_sommerfeld_coefficient_mJ_per_K2_per_mol_of_atoms": 0.72, "density_g_per_cm3": 8.49, "volume_Å3_per_atom": 10.14, "magnetic_order": "ferrimagnetic", "kind_of_order_is_decided_in_this_method": false, "net_moment_μB_per_formula_unit": 2.04, "formation_energy_with_spin_orbit_eV_per_atom": -1.441, "band_gap_with_spin_orbit_eV": 0.0, "states_at_fermi_level_with_spin_orbit_per_eV_per_atom": 0.39, "dimensions_of_bonding": 3, "is_polar": true, "nearest_neighbours_Å": {"Mn–O": 1.9, "Ir–O": 1.94}, "neighbours": {"Mn": "6 O (2 at 1.90 and 4 at 1.94 Å) [MnO₆ octahedron, angles 79 to 100°]", "Ir": "6 O (2 at 1.94, 2 at 1.98 and 2 at 1.99 Å) [IrO₆ octahedron, angles 77 to 103°]", "O1": "2 Ir at 1.94 and 1.98 Å and 1 Mn at 1.94 Å", "O2": "2 Mn at 1.90 and 1.94 Å and 1 Ir at 1.99 Å"}, "shortest_distances_of_other_pairs_Å": {"Mn–Ir": 3.0, "Mn–Mn": 3.51, "Ir–Ir": 3.51}, "lowest_mixture_of_other_formulas": [{"formula": "IrO2", "space_group": "P4_2/mnm", "share_of_atoms": 0.5, "formation_energy_eV_per_atom": -1.048, "structure_is_from": "the Materials Project"}, {"formula": "MnO2", "space_group": "P4_2/mnm", "share_of_atoms": 0.5, "formation_energy_eV_per_atom": -1.836, "structure_is_from": "the Materials Project"}], "energy_above_that_mixture_meV_per_atom": 16}, "notes_on_the_results": {"notes": ["Through its 6 O, Mn shares edges with 2 Ir, and corners with 4 Mn (Mn–O–Mn 132°) and 4 Ir. Through its 6 O, Ir shares edges with 2 Mn, and corners with 4 Mn and 4 Ir (Ir–O–Ir 128°).", "Another structure of this formula, one built by analogy with a form of CrIrO₄, in space group Cmmm, lies 5 meV per atom below the crystal, which counts as a tie, and has nearly the same volume.", "The relaxed crystal is itself among the listed phases, one from Alexandria.", "The magnetic order is undecided, since the lowest states are too close to rank with confidence.", "Occupations of the d shells' natural orbitals, out of 1 for each spin, with U = 1.7 eV on Mn: Mn, majority 0.99 × 2, 0.98, 0.62, 0.53 and minority 0.27, 0.26, 0.13 × 2, 0.06.", "The electrons with a U may settle in several states, and this is the lowest that a search found in this cell.", "The crystal comes out as a metal with its U, which suits insulators: a U favours moments, and an order of charges or orbitals that would open a gap can be missed.", "That build's U acts on slightly different orbitals, and its runs started from the ground state's moments, but not from its filling of the orbitals. Of the runs with and without the coupling, our DFT code warned, as it usually does for a metal with a U, that a state with another order of spins, orbitals or charges may be lower and have a gap.", "With spin–orbit coupling, Ir's spin density can point many ways within each atom, and r²SCAN has no unique form for that. The run with it takes the locally collinear form, which follows the spin's direction at each point. The gap and Ir's spin can depend strongly on that choice, and on the code. The projected form, which is our DFT code's default and takes only the spin along one axis, tends to give narrower gaps, and the multicollinear form wider ones. None is known to be the most accurate. We haven't tested this form's energies or densities of states against another code."]}, "run_times": {"relaxation_and_ground_state": ["The learned potential PET-OMat, first guess at the structure, which DFT may not use (12 atoms): 9 s on 4 vCPUs (AMD EPYC).", "Our DFT code, r²SCAN+U single point, 18 runs (12 atoms): from 6 s (45 k-points, spin-polarised, light settings) to 37 s (7×7×7 k-mesh, spin-polarised) on 4 vCPUs, summing to 5.3 min.", "Our DFT code, r²SCAN+U single point, 6 runs (spin-polarised): from 14 s to 24 s (both of those: 24 atoms, 108 k-points, light settings) on 16 vCPUs, summing to 1.8 min.", "Our DFT code, r²SCAN+U single point (48 atoms, 64 k-points, spin-polarised, light settings): 5 s on one H100 GPU.", "Our DFT code, r²SCAN+U search for the lowest filling of the orbitals, 2 runs (12 atoms, 3×3×3 k-mesh, spin-polarised, light settings): 6 to 21 s each on 4 vCPUs (Intel Xeon 6975P-C).", "Our DFT code, r²SCAN+U relaxation (12 atoms, 7×7×7 k-mesh, spin-polarised, 10 steps): 69 s on 4 vCPUs (AMD EPYC 9R45).", "Our DFT code, r²SCAN+U relaxation, 2 runs (12 atoms, spin-polarised): 16 s (192 k-points, 6 steps) and 35 s (256 k-points, 11 steps) on 16 vCPUs (AMD EPYC).", "Our DFT code, r²SCAN+U single point, 3 runs (24 atoms, 108 k-points, spin-polarised, light settings): 24 s to 2.1 min each on 16 vCPUs, summing to 3.0 min.", "Our DFT code, r²SCAN+U single point (12 atoms, 6×6×6 k-mesh, spin-polarised, light settings): 56 s on 4 vCPUs (AMD EPYC).", "Our DFT code, r²SCAN+U single point with band energies, 3 runs (12 atoms, 9×9×9 k-mesh, spin-polarised): from 27 s (bands at 20 k-points) to 65 s (bands at 163 k-points) on 4 vCPUs (Intel Xeon), summing to 2.3 min.", "Our DFT code, r²SCAN+U single point (12 atoms, 192 k-points, with the density of states on a finer mesh, spin-polarised): 3.8 min on 4 vCPUs (Intel Xeon).", "Our DFT code, r²SCAN+U+SOC single point (12 atoms, 192 k-points, with the density of states on a finer mesh): 5.8 min on 4 vCPUs (Intel Xeon).", "Together these used 2.8 vCPU-hours and 5 s of an H100."]}}